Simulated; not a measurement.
{"formula": "Ba2CuPaS5", "space_group": "Cmc2_1", "property": "refractive index and optical absorption", "method": {"name": "r²SCAN+rVV10 by independent particles, moved to HSE06's gap, without excitons, local fields, phonons or spin–orbit coupling", "program": "dft", "known_error": "In our tests on 54 crystals with direct gaps over 1.2 eV, it missed the refractive index measured below the gap by 3% on average, while Abbe numbers were about a quarter too high, and absorption near the edge was often only half the measured."}, "notes": ["If p, d or f levels of Pa form a band edge, spin–orbit coupling mixes them, which can brighten a weak or forbidden transition, though not one that parity forbids, and can shrink the spread between polarisations. r²SCAN+rVV10 misplaces the f levels of Pa, so the transitions from or to them are unreliable.", "The onsets share the error of HSE06's gap. In our three tests on gaps that end in an empty f level, HSE06 without spin–orbit coupling lay 0 to 1.1 eV above the measured optical gap.", "Coordinates of k are in the reciprocal axes of the conventional cell.", "The remaining notes are on the crystal's structure and ground state.", "Few compounds of Pa have been made, so a missing competing phase is likelier than usual.", "r²SCAN+rVV10 puts Cu's and Ag's filled d levels too high, so such a compound's gap is typically 0.6 to 1.1 eV too narrow, and can close.", "With spin–orbit coupling a gap in r²SCAN+rVV10 is usually too narrow, so it needn't be nearer the real one than the gap without."], "structure": {"cell": {"a": 4.11, "b": 17.408, "c": 12.829}, "sites": [["Ba", "4a", 0, 0.1128, 0], ["Ba", "4a", 0, 0.1161, 0.3563], ["Cu", "4a", 0, 0.4362, 0.2668], ["Pa", "4a", 0, 0.1908, 0.6721], ["S", "4a", 0, 0.0441, 0.6763], ["S", "4a", 0, 0.3018, 0.0339], ["S", "4a", 0, 0.3059, 0.312], ["S", "4a", 0, 0.3399, 0.677], ["S", "4a", 0, 0.5001, 0.421]], "relaxed_in": "r²SCAN+rVV10", "starting_structure": "a calculated one from the Alexandria database"}, "values": {"refractive_index_at_long_wavelengths": 2.53, "electronic_permittivity": 6.41, "refractive_index_at_589_nm": 2.69, "refractive_index_at_589_nm_by_polarisation": {"along a": 2.72, "along b": 2.8, "along c": 2.54}, "birefringence_at_long_wavelengths": 0.231, "birefringence_at_589_nm": 0.251, "abbe_number": null, "onset_of_direct_absorption_at_1_per_μm_eV": 1.56, "onset_above_band_gap_eV": 0.14, "onset_of_direct_absorption_at_10_per_μm_eV": 2.67, "direct_absorption_at_589_nm_per_μm": 6.2, "efficiency_of_an_ideal_solar_cell_0.5_μm_thick_by_direct_absorption_percent": 29.4}, "ground_state": {"method": "r²SCAN+rVV10", "program": "dft", "energy_above_hull_meV_per_atom": 0, "magnetic_order": "none"}, "notes_on_the_results": {"notes": ["Every transition is moved up by 0.62 eV, which makes the least direct gap 1.42 eV, as in HSE06. That is also its band gap.", "The transition across r²SCAN+rVV10's least direct gap, at the zone-boundary point k = (0, 1, 0), is forbidden or nearly so: its Kane energy 2|p|²/m is under 0.01 eV. The first transition at that point whose mean Kane energy is 1 eV or more lies 2.75 eV higher.", "Some polarisation reaches 1 per μm at 1.47 eV, and at 1.59 eV all of them do, a spread of 0.11 eV. By axis, it is first reached at 1.58 eV along a, 1.49 eV along b and 1.47 eV along c.", "Up to 8 eV, the mean ε₂, smoothed by 0.1 eV, has peaks of 2.9 at 2.9 eV, 6.3 at 4.5 eV and 7.2 at 5.8 eV.", "Light of 589 nm lies above the direct gap, so the index there is the real part of a complex one, which we haven't tested and which can change fast with the wavelength. The mean index doesn't rise from 656 nm to 486, where it is 2.71 and 2.70, so it has no Abbe number.", "Sunlight (AM1.5G) offers 32.2 mA/cm² above the band gap of 1.42 eV, of which a film 500 nm thick on a mirror, with no reflection at its front, absorbs 28.6. With only the radiative loss of a perfect absorber with that gap, a film's efficiency would be 29.4%."]}, "run_times": {"this_property": ["HSE06 single point with band energies (18 atoms, 60 k-points, bands at 5 k-points): 5.2 min on 32 vCPUs (Intel Xeon).", "r²SCAN+rVV10 single point with independent-particle optics (18 atoms, 80 k-points, 210 bands, k·p interpolation between the k-points): 80 s on 16 vCPUs (Intel Xeon).", "r²SCAN+rVV10 single point with independent-particle optics (18 atoms, 80 k-points, 1 k-point for the optics, 72 empty bands): 44 s on 16 vCPUs (Intel Xeon).", "Together these used 3.3 vCPU-hours."]}}